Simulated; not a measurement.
{"formula": "CuAuGa", "space_group": "P4_2/mmc", "property": "electric field gradients and quadrupole couplings", "method": {"name": "r²SCAN", "program": "dft", "known_error": "These runs use's own PAW data, which differ from the ground state's."}, "notes": ["The gradients are for atoms at rest. Vzz is the tensor's principal value of largest size. A coupling is the size of eQVzz/h, for the isotope's tabulated quadrupole moment Q (Stone, IAEA, INDC(NDS)-0833, 2021).", "Spin–orbit coupling is left out, which can move the gradients at and beside Au. In our tests it moved some heavy elements' by next to nothing, and Bi's in Bi₂Se₃ by over half."], "caution": "Some of these results are doubtful; see the notes after them.", "values": {"sites": {"Cu": {"Vzz_1e21_V_per_m2": -1.3, "asymmetry": 0.0, "isotope": "63Cu", "quadrupole_coupling_size_MHz": 6.93, "highest_NQR_line_MHz": 3.46}, "Au": {"Vzz_1e21_V_per_m2": 32.3, "asymmetry": 0.28, "Vzz_axis": "at right angles to c", "isotope": "197Au", "quadrupole_coupling_size_MHz": 427, "highest_NQR_line_MHz": 216}, "Ga": {"Vzz_1e21_V_per_m2": 15.7, "asymmetry": 0.23, "isotope": "69Ga", "quadrupole_coupling_size_MHz": 65.1, "highest_NQR_line_MHz": 32.8}}}, "structure": {"cell": {"a": 4.428, "c": 5.255}, "sites": [["Cu", "2e", 0, 0, 0.25], ["Au", "2c", 0, 0.5, 0], ["Ga", "2d", 0, 0.5, 0.5]], "relaxed_in": "r²SCAN", "starting_structure": "a calculated one from the Alexandria database"}, "ground_state": {"method": "r²SCAN", "program": "dft", "energy_above_hull_meV_per_atom": 79, "magnetic_order": "none"}, "notes_on_the_results": {"notes": ["By Löwdin's projections in the DFT code, Au's d orbitals hold 9.66 electrons, and dxy + dx²−y² − (dxz + dyz)/2 − dz² is −0.08, with z along the axis of Vzz. These counts move charge from anions to cations, so they compare only between sites with like neighbours, and to about 0.03 electron. A positive imbalance makes Vzz more positive, but uneven p orbitals, which aren't counted, often outweigh it.", "The gradient at Au is less sure than the known error says. Those of linear gold(I) were 11 to 38% too small, and those of square-planar gold(III) up to 1.9 mm/s off, most of all where the measured one is near zero.", "At Cu and Ga, a coarser mesh of k-points may change the gradient by up to a quarter, or by 0.04 × 10²¹ V/m² where it is small."]}, "run_times": {"this_property": ["r²SCAN single point with electric field gradients (6 atoms, 3,718 k-points): 44 s on 4 vCPUs (Intel Xeon).", "r²SCAN single point with electric field gradients on a coarser k-mesh as a check (6 atoms, 1,792 k-points): 15 s on 4 vCPUs (Intel Xeon).", "r²SCAN single point (6 atoms, 864 k-points): 12 s on 4 vCPUs (AMD EPYC).", "Together these used 4.7 vCPU-minutes."]}}